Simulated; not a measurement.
{"formula": "Tl2AgICl6", "space_group": "C2/m", "property": "orbital make-up of the electronic states", "method": {"name": "r²SCAN+rVV10, with Löwdin's projections of the states", "program": "our DFT code", "known_error": "In our tests on 61 crystals, our DFT code and VASP agreed within 0.05 eV on a centre and 1 point on a share nine times in ten, but another choice of orbitals often changes a share by 10 to 60% of itself, and typically moves a centre by 0.1 eV, or by 0.3 for an early metal's d and 0.7 for a metal's p."}, "notes": ["Our DFT code projects the states on free atoms' orbitals, made orthogonal by Löwdin's method, and our own script averages over energy, so counts and shares are approximate.", "A shell's centre is the mean energy of the middle 80% of its filled states, over all its element's atoms, and its marks are the means around their 10% and 90% points. Its count includes its share of the bonds, so a formally empty shell has one too.", "The shares of the highest filled and the lowest empty state are means over any states that are degenerate with them. Those within 0.3 eV can differ, since a flatter band nearby can outweigh that state.", "The rest of the states lies in shells that aren't named, such as most elements' outer s, or in no orbital, as between the atoms. Most metals' empty p shells aren't projected on, so their neighbours' counts and shares take in part of that weight.", "These states are calculated without spin–orbit coupling, which would split I 5p and Tl 6p.", "The remaining notes are on the crystal's structure and ground state.", "r²SCAN+rVV10 puts Cu's and Ag's filled d levels too high, so such a compound's gap is typically 1 to 2 eV too narrow, and can close."], "caution": "The crystal's structure or ground state is in some doubt; see the notes after the results.", "structure": {"cell": {"a": 10.543, "b": 10.493, "c": 6.876, "beta": 125.98}, "sites": [["Tl", "4g", 0, 0.2282, 0], ["Ag", "2c", 0, 0, 0.5], ["I", "2d", 0, 0.5, 0.5], ["Cl", "4h", 0, 0.2549, 0.5], ["Cl", "4i", 0.1456, 0, 0.9335], ["Cl", "4i", 0.2947, 0, 0.5832]], "relaxed_in": "r²SCAN+rVV10", "starting_structure": "a calculated one from the Alexandria database"}, "values": {"filled_shells": {"Tl 6s": {"electrons_per_atom": 2.0, "centre_eV": -4.09, "lower_mark_eV": -5.3, "upper_mark_eV": -1.5}, "Tl 6p": {"electrons_per_atom": 0.7, "centre_eV": null, "lower_mark_eV": null, "upper_mark_eV": -1.5}, "Ag 4d": {"electrons_per_atom": 9.7, "centre_eV": -2.94, "lower_mark_eV": -4.4, "upper_mark_eV": -1.2}, "I 5p": {"electrons_per_atom": 4.0, "centre_eV": null, "lower_mark_eV": null, "upper_mark_eV": -0.8}, "Cl 3p": {"electrons_per_atom": 5.4, "centre_eV": -2.83, "lower_mark_eV": -5.2, "upper_mark_eV": -1.3}}, "shares_within_0.3_eV_of_the_valence_band_top_percent": {"Cl 3p": 52, "Ag 4d": 32, "I 5p": 9, "Tl 6p": 1, "the rest": 7}, "shares_within_0.3_eV_of_the_conduction_band_bottom_percent": {"I 5p": 47, "Cl 3p": 42, "Ag 4d": 3, "Tl 6p": 1, "the rest": 7}, "shares_of_the_highest_filled_state_percent": {"Cl 3p": 54, "Ag 4d": 33, "I 5p": 6, "Tl 6p": 1, "the rest": 6}, "shares_of_the_lowest_empty_state_percent": {"I 5p": 52, "Cl 3p": 40, "the rest": 8}}, "ground_state": {"method": "r²SCAN+rVV10", "program": "our DFT code", "energy_above_hull_meV_per_atom": 93, "magnetic_order": "none"}, "notes_on_the_results": {"notes": ["Part of Tl 6p lies far down, among the s bands, which pull its lower mark down to −15.5 eV, and can pull its centre too, which comes out at −5.23 eV, so neither is given as a value.", "Part of I 5p lies far down, among the s bands, which pull its lower mark down to −9.0 eV, and can pull its centre too, which comes out at −4.17 eV, so neither is given as a value.", "Energies are from the valence-band top, and states are counted down to −12 eV, or −17 for Tl 6s, Tl 6p, I 5p and Cl 3p. A shell may have gaps between its marks, so its centre is a mean and needn't be a level. Weight in a distant band can pull a mark far out, and the centre too.", "The remaining notes are on the crystal's structure and ground state.", "The crystal's relaxation moved far from the starting structure.", "The crystal's relaxation began in space group Cm with 10 atoms in the primitive cell, and ended within 0.03 Å of the higher symmetry of space group C2/m."]}, "run_times": {"this_property": ["Our DFT code, r²SCAN+rVV10 single point with density of states (10 atoms, 80 k-points, 810-point k-mesh for the density of states): 95 s on 16 vCPUs (Intel Xeon)."]}}